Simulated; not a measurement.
{"series": "Zr adatoms at an A step (with a square microfacet) of metals' close-packed faces", "what_changes": "the substrate's metal", "about": "These values are gathered from the members' own records, and the series may have further members that aren't given here. A pair of members is compared in the methods that have both. The methods disagree on it if two put it in opposite orders, each by more than any stated margin, and it's otherwise too close to tell if one is within that margin. Signs are counted likewise. A percentage is null where the mean size is within the margin. Agreement between methods doesn't show that they're right.", "quantities": [{"quantity": "barrier for hopping along the step's foot, in eV", "methods_and_checks": ["Plane-wave PAW in the DFT code. Sites and paths were searched on a learned potential that was corrected to each member's first method, and were converged in every semilocal one, while any hybrid's values are single points. The steps lie only four to six rows apart, and wider terraces weren't tried. That, the slab's thinness and its k-mesh can each move a small value by a large part of itself. A barrier for hopping is the highest saddle on the lowest route that was found from the adatom's lowest site to a copy of it, less that site's energy. Against 5 measured barriers along steps, r²SCAN+rVV10's median error is 35% (0.27 eV), and against 10 measured Ehrlich–Schwoebel barriers it is 0.15 eV (120% of their mean size), with 0.68 eV the worst. PBEsol's are 39% and 136%, and RPBE's 30% and 98%. Always guessing the median measured value would err by 18% and 0.05 eV (44%), so both miss our marks. It was noticed afterwards that one measured descent probably counts from a trap at the step's brink. Counted so, r²SCAN+rVV10's median error falls to 0.10 eV (85%), which still misses. Real steps have kinks, at which descent can be easier."], "members": [{"member": "Mg(0001)", "note": "Its own record lists a doubt, and the adatom is only metastable on the surface.", "r²SCAN+rVV10": 0.258, "RPBE": 0.262}, {"member": "Al(111)", "note": "Its own record lists a doubt, and the adatom is only metastable on the surface.", "r²SCAN+rVV10": 0.304, "PBEsol": 0.258, "RPBE": 0.252}, {"member": "Ti(0001)", "note": "Its own record lists a doubt.", "PBEsol": 0.348, "r²SCAN+rVV10": 0.516, "RPBE": 0.401}, {"member": "Co(0001)", "RPBE": 0.171, "r²SCAN+rVV10": 0.074}, {"member": "fcc Co(111)", "note": "Its own record lists a doubt.", "RPBE": 0.025, "r²SCAN+rVV10": 0.013}, {"member": "Ni(111)", "RPBE": 0.206, "r²SCAN+rVV10": 0.15}, {"member": "Cu(111)", "note": "Its own record lists a doubt, and the adatom is only metastable on the surface.", "r²SCAN+rVV10": 0.188, "PBEsol": 0.208, "RPBE": 0.208}, {"member": "Ru(0001)", "note": "Its own record lists a doubt.", "PBEsol": 0.569, "r²SCAN+rVV10": 0.561, "RPBE": 0.535}, {"member": "Rh(111)", "note": "Its own record lists a doubt.", "PBEsol": 0.391, "r²SCAN+rVV10": 0.37, "RPBE": 0.375}, {"member": "Pd(111)", "note": "Its own record lists a doubt, and the adatom is only metastable on the surface.", "r²SCAN+rVV10": 0.555, "RPBE": 0.555}, {"member": "Ag(111)", "note": "Its own record lists a doubt, and the adatom is only metastable on the surface.", "r²SCAN+rVV10": 0.257, "PBEsol": 0.369, "RPBE": 0.287}, {"member": "Hf(0001)", "note": "Its own record lists a doubt.", "PBEsol": 0.612, "r²SCAN+rVV10": 0.581, "RPBE": 0.606}, {"member": "Re(0001)", "r²SCAN+rVV10": 0.146, "RPBE": 0.17}, {"member": "Os(0001)", "note": "Its own record lists a doubt.", "r²SCAN+rVV10": 0.713, "PBEsol": 0.731, "RPBE": 0.692}, {"member": "Ir(111)", "r²SCAN+rVV10": 0.595, "PBEsol": 0.61, "RPBE": 0.588}, {"member": "Pt(111)", "note": "Its own record lists a doubt, and the adatom is only metastable on the surface.", "PBEsol": 0.767, "r²SCAN+rVV10": 0.716, "RPBE": 0.7}]}, {"quantity": "Ehrlich–Schwoebel barrier, by a hop, in eV", "methods_and_checks": ["Plane-wave PAW in the DFT code. Sites and paths were searched on a learned potential that was corrected to each member's first method, and were converged in every semilocal one, while any hybrid's values are single points. The steps lie only four to six rows apart, and wider terraces weren't tried. That, the slab's thinness and its k-mesh can each move a small value by a large part of itself. An Ehrlich–Schwoebel barrier is the descent's saddle less that of the terrace's hop. Against 5 measured barriers along steps, r²SCAN+rVV10's median error is 35% (0.27 eV), and against 10 measured Ehrlich–Schwoebel barriers it is 0.15 eV (120% of their mean size), with 0.68 eV the worst. PBEsol's are 39% and 136%, and RPBE's 30% and 98%. Always guessing the median measured value would err by 18% and 0.05 eV (44%), so both miss our marks. It was noticed afterwards that one measured descent probably counts from a trap at the step's brink. Counted so, r²SCAN+rVV10's median error falls to 0.10 eV (85%), which still misses. Real steps have kinks, at which descent can be easier."], "members": [{"member": "Mg(0001)", "note": "Its own record lists a doubt, and the adatom is only metastable on the surface.", "r²SCAN+rVV10": 0.718, "PBEsol": 0.782, "RPBE": 0.68}, {"member": "Al(111)", "note": "Its own record lists a doubt, and the adatom is only metastable on the surface.", "r²SCAN+rVV10": 1.177, "PBEsol": 1.188, "RPBE": 1.082}, {"member": "Co(0001)", "RPBE": 0.934, "r²SCAN+rVV10": 1.237}, {"member": "fcc Co(111)", "note": "Its own record lists a doubt.", "RPBE": 0.975}, {"member": "Ni(111)", "RPBE": 1.06}, {"member": "Cu(111)", "note": "Its own record lists a doubt, and the adatom is only metastable on the surface.", "r²SCAN+rVV10": 1.033, "RPBE": 1.022}, {"member": "Ru(0001)", "note": "Its own record lists a doubt."}, {"member": "Rh(111)", "note": "Its own record lists a doubt.", "PBEsol": 0.905, "RPBE": 0.821}, {"member": "Pd(111)", "note": "Its own record lists a doubt, and the adatom is only metastable on the surface.", "PBEsol": 1.235, "r²SCAN+rVV10": 1.328, "RPBE": 1.209}, {"member": "Ag(111)", "note": "Its own record lists a doubt, and the adatom is only metastable on the surface."}, {"member": "Re(0001)", "r²SCAN+rVV10": 0.836, "PBEsol": 0.831, "RPBE": 0.758}, {"member": "Os(0001)", "note": "Its own record lists a doubt."}, {"member": "Ir(111)", "r²SCAN+rVV10": 0.66, "PBEsol": 0.613, "RPBE": 0.562}, {"member": "Pt(111)", "note": "Its own record lists a doubt, and the adatom is only metastable on the surface.", "PBEsol": 0.835, "RPBE": 0.812}]}, {"quantity": "Ehrlich–Schwoebel barrier, by exchange, in eV", "methods_and_checks": ["Plane-wave PAW in the DFT code. Sites and paths were searched on a learned potential that was corrected to each member's first method, and were converged in every semilocal one, while any hybrid's values are single points. The steps lie only four to six rows apart, and wider terraces weren't tried. That, the slab's thinness and its k-mesh can each move a small value by a large part of itself. An Ehrlich–Schwoebel barrier is the descent's saddle less that of the terrace's hop. Against 5 measured barriers along steps, r²SCAN+rVV10's median error is 35% (0.27 eV), and against 10 measured Ehrlich–Schwoebel barriers it is 0.15 eV (120% of their mean size), with 0.68 eV the worst. PBEsol's are 39% and 136%, and RPBE's 30% and 98%. Always guessing the median measured value would err by 18% and 0.05 eV (44%), so both miss our marks. It was noticed afterwards that one measured descent probably counts from a trap at the step's brink. Counted so, r²SCAN+rVV10's median error falls to 0.10 eV (85%), which still misses. Real steps have kinks, at which descent can be easier."], "members": [{"member": "Mg(0001)", "note": "Its own record lists a doubt, and the adatom is only metastable on the surface.", "r²SCAN+rVV10": -0.081, "PBEsol": -0.122, "RPBE": -0.105}, {"member": "Al(111)", "note": "Its own record lists a doubt, and the adatom is only metastable on the surface.", "r²SCAN+rVV10": 0.053, "PBEsol": 0.031, "RPBE": 0.038}, {"member": "Co(0001)", "RPBE": 0.558, "r²SCAN+rVV10": 0.697}, {"member": "fcc Co(111)", "note": "Its own record lists a doubt.", "RPBE": 0.619}, {"member": "Ni(111)", "RPBE": 0.331}, {"member": "Cu(111)", "note": "Its own record lists a doubt, and the adatom is only metastable on the surface.", "r²SCAN+rVV10": 0.246, "RPBE": 0.088}, {"member": "Ru(0001)", "note": "Its own record lists a doubt."}, {"member": "Rh(111)", "note": "Its own record lists a doubt.", "PBEsol": 0.45, "r²SCAN+rVV10": 0.45, "RPBE": 0.354}, {"member": "Pd(111)", "note": "Its own record lists a doubt, and the adatom is only metastable on the surface.", "PBEsol": 0.155, "r²SCAN+rVV10": 0.194, "RPBE": 0.135}, {"member": "Ag(111)", "note": "Its own record lists a doubt, and the adatom is only metastable on the surface."}, {"member": "Re(0001)", "r²SCAN+rVV10": 0.913, "RPBE": 0.851}, {"member": "Os(0001)", "note": "Its own record lists a doubt."}, {"member": "Ir(111)", "r²SCAN+rVV10": 0.63, "PBEsol": 0.616, "RPBE": 0.514}, {"member": "Pt(111)", "note": "Its own record lists a doubt, and the adatom is only metastable on the surface.", "PBEsol": -0.021, "RPBE": -0.065}]}, {"quantity": "energy at the step's foot, from the terrace, in eV", "methods_and_checks": ["Plane-wave PAW in the DFT code. Sites and paths were searched on a learned potential that was corrected to each member's first method, and were converged in every semilocal one, while any hybrid's values are single points. The steps lie only four to six rows apart, and wider terraces weren't tried. That, the slab's thinness and its k-mesh can each move a small value by a large part of itself. It is negative where the step's foot binds the adatom more strongly than the terrace does. It wasn't checked against measurements."], "members": [{"member": "Mg(0001)", "note": "Its own record lists a doubt, and the adatom is only metastable on the surface.", "r²SCAN+rVV10": -0.891, "PBEsol": -0.914}, {"member": "Al(111)", "note": "Its own record lists a doubt, and the adatom is only metastable on the surface.", "r²SCAN+rVV10": -1.258, "PBEsol": -1.177, "RPBE": -1.11}, {"member": "Co(0001)", "RPBE": -0.628, "r²SCAN+rVV10": -0.576}, {"member": "fcc Co(111)", "note": "Its own record lists a doubt.", "RPBE": -0.539}, {"member": "Ni(111)", "RPBE": -0.971}, {"member": "Cu(111)", "note": "Its own record lists a doubt, and the adatom is only metastable on the surface.", "r²SCAN+rVV10": -1.069}, {"member": "Ru(0001)", "note": "Its own record lists a doubt."}, {"member": "Rh(111)", "note": "Its own record lists a doubt.", "PBEsol": -1.088, "r²SCAN+rVV10": -1.085, "RPBE": -0.936}, {"member": "Pd(111)", "note": "Its own record lists a doubt, and the adatom is only metastable on the surface.", "PBEsol": -1.36, "r²SCAN+rVV10": -1.385, "RPBE": -1.235}, {"member": "Ag(111)", "note": "Its own record lists a doubt, and the adatom is only metastable on the surface."}, {"member": "Re(0001)", "PBEsol": -1.151}, {"member": "Os(0001)", "note": "Its own record lists a doubt."}, {"member": "Ir(111)", "r²SCAN+rVV10": -1.448, "PBEsol": -1.425, "RPBE": -1.232}, {"member": "Pt(111)", "note": "Its own record lists a doubt, and the adatom is only metastable on the surface.", "PBEsol": -1.486, "RPBE": -1.292}, {"member": "Au(111)", "note": "Its own record lists a doubt, and the adatom is only metastable on the surface.", "r²SCAN+rVV10": -1.41}]}, {"quantity": "adsorption energy at the step's foot, in eV", "methods_and_checks": ["Plane-wave PAW in the DFT code. Sites and paths were searched on a learned potential that was corrected to each member's first method, and were converged in every semilocal one, while any hybrid's values are single points. The steps lie only four to six rows apart, and wider terraces weren't tried. That, the slab's thinness and its k-mesh can each move a small value by a large part of itself. An adsorption energy is from the clean slab and the free atom, and is negative where the atom binds. Against 26 measured adsorption energies of metal atoms, nearly all on metals, r²SCAN+rVV10's median error is 26% (0.53 eV; always guessing the measured median gives 15%), and it binds too strongly in 21. That misses our mark of 10%."], "members": [{"member": "Mg(0001)", "note": "Its own record lists a doubt, and the adatom is only metastable on the surface.", "r²SCAN+rVV10": -3.542, "PBEsol": -4.152, "RPBE": -3.354}, {"member": "Al(111)", "note": "Its own record lists a doubt, and the adatom is only metastable on the surface.", "r²SCAN+rVV10": -5.295, "PBEsol": -6.048, "RPBE": -5.024}, {"member": "Ti(0001)", "note": "Its own record lists a doubt.", "PBEsol": -6.647, "r²SCAN+rVV10": -5.807, "RPBE": -5.479}, {"member": "Co(0001)", "RPBE": -6.321, "r²SCAN+rVV10": -6.601}, {"member": "fcc Co(111)", "note": "Its own record lists a doubt.", "RPBE": -6.391, "r²SCAN+rVV10": -6.61}, {"member": "Ni(111)", "RPBE": -6.818, "r²SCAN+rVV10": -7.138}, {"member": "Cu(111)", "note": "Its own record lists a doubt, and the adatom is only metastable on the surface.", "r²SCAN+rVV10": -5.271, "PBEsol": -6.076, "RPBE": -4.673}, {"member": "Ru(0001)", "note": "Its own record lists a doubt.", "PBEsol": -8.738, "r²SCAN+rVV10": -8.011, "RPBE": -7.36}, {"member": "Rh(111)", "note": "Its own record lists a doubt.", "PBEsol": -9.303, "r²SCAN+rVV10": -8.588, "RPBE": -7.869}, {"member": "Pd(111)", "note": "Its own record lists a doubt, and the adatom is only metastable on the surface.", "PBEsol": -9.39, "r²SCAN+rVV10": -8.512, "RPBE": -7.886}, {"member": "Ag(111)", "note": "Its own record lists a doubt, and the adatom is only metastable on the surface.", "r²SCAN+rVV10": -4.011, "PBEsol": -4.913, "RPBE": -3.478}, {"member": "Hf(0001)", "note": "Its own record lists a doubt.", "PBEsol": -6.497, "r²SCAN+rVV10": -5.747, "RPBE": -5.392}, {"member": "Re(0001)", "r²SCAN+rVV10": -7.439, "PBEsol": -8.172, "RPBE": -6.883}, {"member": "Os(0001)", "note": "Its own record lists a doubt.", "r²SCAN+rVV10": -8.498, "PBEsol": -9.113, "RPBE": -7.782}, {"member": "Ir(111)", "r²SCAN+rVV10": -9.275, "PBEsol": -9.811, "RPBE": -8.443}, {"member": "Pt(111)", "note": "Its own record lists a doubt, and the adatom is only metastable on the surface.", "PBEsol": -9.986, "r²SCAN+rVV10": -9.364, "RPBE": -8.596}, {"member": "Au(111)", "note": "Its own record lists a doubt, and the adatom is only metastable on the surface.", "r²SCAN+rVV10": -6.034}], "agreement": {"margin": 0.02, "all methods": {"on_each_member's_sign": {"agree": 16, "disagree": 0}, "on_each_pair's_order": {"agree": 116, "disagree": 2, "too_close_to_tell": 2}}, "RPBE against r²SCAN+rVV10": {"on_each_member's_sign": {"agree": 16, "disagree": 0}, "on_each_pair's_order": {"agree": 117, "disagree": 0, "too_close_to_tell": 3}, "mean_difference": 0.497, "mean_absolute_difference_as_percent_of_the_mean_size": 7.3, "mean_absolute_difference_in_changes_between_members_as_percent_of_their_mean_size": 11.9}, "PBEsol against r²SCAN+rVV10": {"on_each_member's_sign": {"agree": 13, "disagree": 0}, "on_each_pair's_order": {"agree": 75, "disagree": 2, "too_close_to_tell": 1}, "mean_difference": -0.73, "mean_absolute_difference_as_percent_of_the_mean_size": 10.6, "mean_absolute_difference_in_changes_between_members_as_percent_of_their_mean_size": 5.5}}}]}